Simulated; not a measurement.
{"formula": "Ta2FeCo", "space_group": "Amm2", "property": "magnetic ground state among collinear orders", "method": {"name": "r²SCAN", "program": "dft", "known_error": "On metals of V to Ni other than oxides and halides in our tests, it told rightly whether a magnet has a net moment or is an antiferromagnet in 82 of 96, made strong magnets' net moments 14% too large on average, and gave moments to 13 of 22 that have no magnetic order. Its competing phases and elements may have used any of our builds. Put on one zero, their energies agreed within 0.13 meV per atom in nine of ten, but about one magnetic run in fifty ended in another state."}, "notes": ["The moments are spins alone, and a site's is that within a sphere whose radius is about 0.4 of its atom's shortest bond.", "A label such as Ta1 counts that element's sites, in the structure's order.", "The values with spin–orbit coupling rest on a further run, with no atom moved and the spins started along c. All the others leave it out.", "The polarisation is averaged over about 0.1 eV.", "Moments that are too large can reverse the polarisation's sign, as they do in iron.", "r²SCAN puts the magnetic metals Cr, Fe and Co too low in energy beside many of their compounds, so one that has been made can seem unstable, most of all where that element is among its competing phases.", "In our tests r²SCAN made most magnetic metals' net moments too large, a few by over half. A weak moment can be several times too large, and even a large one may not be real."], "caution": "Some of these results are doubtful; see the notes after them.", "structure": {"cell": {"a": 3.998, "b": 2.983, "c": 9.481}, "sites": [["Ta", "2a", 0, 0, 0], ["Ta", "2b", 0.5, 0, 0.2834], ["Fe", "2a", 0, 0, 0.7331], ["Co", "2b", 0.5, 0, 0.5528]], "relaxed_in": "r²SCAN", "starting_structure": "a calculated one from the Alexandria database"}, "values": {"magnetic_order": "ferrimagnetic", "kind_of_order_is_decided_in_this_method": false, "net_moment_μB_per_formula_unit": 0.11, "magnetisation_T": 0.023, "site_moments_μB": {"Ta1": -0.04, "Ta2": 0.08, "Fe": -0.59, "Co": 0.67}, "spin_polarisation_at_fermi_level_percent": 2, "with_spin_orbit": {"sizes_of_spin_moments_μB": {"Fe": 0.58, "Co": 0.66}, "net_spin_moment_μB_per_formula_unit": 0.11}, "without_it_on_the_same_k_points": {"sizes_of_spin_moments_μB": {"Fe": 0.59, "Co": 0.67}, "net_spin_moment_μB_per_formula_unit": 0.11}, "list_of_orders": [{"order": "spins opposed in none of the Co–Co pairs at 3.98 Å and half at 4.97 Å (no moment on Fe)", "energy_meV_per_magnetic_atom": -11.2}, {"order": "spins opposed in all of the Co–Co pairs at 3.98 Å and half at 4.97 Å (no moment on Fe)", "energy_meV_per_magnetic_atom": -11.0}, {"order": "the ground state's order (spins opposed in all of the Co–Fe pairs at 2.63 Å, none of the Co–Co pairs at 3.98 Å and none at 4.97 Å)", "energy_meV_per_magnetic_atom": -10.9}, {"order": "no moments", "energy_meV_per_magnetic_atom": 0}]}, "ground_state": {"method": "r²SCAN", "program": "dft", "energy_above_hull_meV_per_atom": 149}, "notes_on_the_results": {"notes": ["Another order lies about as low in the rougher runs, and the net moment is small, so the kind of order isn't decided.", "By their coarse meshes of k-points, the list's energies can be several meV off.", "Spins are opposed in all of the Co–Fe pairs at 2.63 Å and in none of the Co–Co pairs at 2.98 Å.", "This is the lowest state found from 16 collinear starts. The list's distances and energies, per Fe or Co atom, are from rougher runs with fewer k-points, on the structure relaxed from parallel spins. With the two compared states relaxed and with the full k-points, this state lies 12.7 meV per Fe or Co atom below the state without moments. The order that is lowest in the list ends 0.7 meV per Fe or Co atom above this one. The list leaves out further states, from −9.0 up."]}}